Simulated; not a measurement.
{"formula": "Rb2Cd3Cl8", "space_group": "C2/m", "property": "Bader charges", "method": {"name": "r²SCAN+rVV10, with Bader's analysis of the density", "program": "our DFT code", "known_error": "In our tests on over 100 crystals, our DFT code's and VASP's mean charges of an element differed by 0.01 e in the median, and by about 0.3 e at most, in perchlorates, where our DFT code's match a calculation with all the electrons."}, "notes": ["A Bader charge is not an oxidation state: in a salt it's usually smaller, and in an alloy it also counts how the atoms share the space.", "Our own script averages the atoms' charges, and gives any maximum of the density on a bond between two like atoms of a non-metal or metalloid to those atoms.", "The remaining notes are on the crystal's structure and ground state.", "The gap of a halide in r²SCAN+rVV10 is typically 25 to 35% too narrow, by our tests."], "values": {"mean_charges_e": {"Rb": 0.88, "Cd": 1.23, "Cl": -0.68}, "mean_basin_volumes_Å3": {"Rb": 27.9, "Cd": 16.0, "Cl": 32.4}}, "structure": {"cell": {"a": 15.538, "b": 7.809, "c": 6.774, "beta": 107.77}, "sites": [["Rb", "4i", 0.2641, 0, 0.8301], ["Cd", "2a", 0, 0, 0], ["Cd", "4h", 0, 0.2595, 0.5], ["Cl", "4i", 0.0979, 0, 0.4015], ["Cl", "4i", 0.3909, 0, 0.5401], ["Cl", "8j", 0.0963, 0.2323, 0.8898]], "relaxed_in": "r²SCAN+rVV10", "starting_structure": "a calculated one from the Open Quantum Materials Database"}, "ground_state": {"method": "r²SCAN+rVV10", "program": "our DFT code", "energy_above_hull_meV_per_atom": 34, "magnetic_order": "none"}, "notes_on_the_results": {"notes": ["The basins leave out 7% of the cell, where the density is under 0.001 electrons per bohr³."]}, "run_times": {"this_property": ["Our DFT code, r²SCAN+rVV10 single point with Bader charges (13 atoms, 120 k-points): 12 s on 16 vCPUs (AMD EPYC)."]}}